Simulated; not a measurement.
{"formula": "CdZrI6", "space_group": "P-31m", "property": "relaxed structure and formation energy", "method": {"name": "r²SCAN+rVV10", "program": "our DFT code", "known_error": "On crystals of molecules or chains in our tests, it missed measured formation enthalpies by 0.07 eV per atom and volumes by 3% on average. Its competing phases and elements may have used any of our builds. Put on one zero, their energies agreed within 0.13 meV per atom in nine of ten, but about one magnetic run in fifty ended in another state."}, "notes": ["A learned potential took the relaxation's first steps, and DFT finished it. No distortion of lower symmetry was looked for, except any that an order of spins or orbitals brings, so the crystal may be unstable against one.", "The values with spin–orbit coupling rest on a further run, with no atom moved. All the others leave it out. In our tests on six compounds, our DFT code and VASP differed by 0.01 eV per atom on average in the coupling's effect on the formation energy.", "The hull is built from a list of measured and predicted phases of these elements, in the same method. Most of those were relaxed by a learned potential and then loosely by DFT, which in a few left the potential's cell as it was.", "In our tests the cohesive energies of 22 transition metals missed by 0.4 eV per atom on average, and a compound carries its elements' errors in proportion.", "Our list of phases has no other structure of this formula, so none was compared.", "The gap of a halide in r²SCAN+rVV10 is typically 25 to 35% too narrow, by our tests.", "With spin–orbit coupling a gap in r²SCAN+rVV10 is usually too narrow, so it needn't be nearer the real one than the gap without."], "structure": {"cell": {"a": 7.218, "c": 6.997}, "sites": [["Cd", "1a", 0, 0, 0], ["Zr", "1b", 0, 0, 0.5], ["I", "6k", 0.325, 0, 0.2616]], "relaxed_in": "r²SCAN+rVV10", "before_relaxation": {"source": "a calculated one from the Alexandria database", "space_group": "C2/m", "cell": {"a": 7.813, "b": 13.555, "c": 7.151, "beta": 90.65}, "sites": [["Cd", "2a", 0, 0, 0], ["Zr", "2c", 0, 0, 0.5], ["I", "4i", 0.3012, 0, 0.7398], ["I", "8j", 0.1508, 0.1503, 0.266]]}}, "values": {"formation_energy_eV_per_atom": -0.895, "energy_above_hull_meV_per_atom": 34, "cohesive_energy_eV_per_atom": 2.9, "band_gap_eV": 1.83, "gap_is_direct": true, "least_direct_gap_eV": 1.83, "density_g_per_cm3": 5.08, "volume_Å3_per_atom": 39.46, "magnetic_order": "none", "formation_energy_with_spin_orbit_eV_per_atom": -0.88, "band_gap_with_spin_orbit_eV": 1.62, "least_direct_gap_with_spin_orbit_eV": 1.64, "dimensions_of_bonding": 1, "is_polar": false, "nearest_neighbours_Å": {"Zr–I": 2.88, "Cd–I": 2.98}, "neighbours": {"Cd": "6 I at 2.98 Å [CdI₆ octahedron, angles 86 to 94°]", "Zr": "6 I at 2.88 Å [ZrI₆ octahedron]", "I": "1 Zr at 2.88 Å and 1 Cd at 2.98 Å (Zr–I–Cd 73°)"}, "shortest_distances_of_other_pairs_Å": {"Cd–Zr": 3.5}, "lowest_mixture_of_other_formulas": [{"formula": "ZrI4", "space_group": "P2/c", "share_of_atoms": 0.625, "formation_energy_eV_per_atom": -1.061, "structure_is_from": "the Materials Project"}, {"formula": "CdI2", "space_group": "P6_3mc", "share_of_atoms": 0.375, "formation_energy_eV_per_atom": -0.71, "structure_is_from": "the Materials Project"}], "energy_above_that_mixture_meV_per_atom": 34}, "notes_on_the_results": {"notes": ["The crystal's relaxation began in space group C2/m with 8 atoms in the primitive cell, and ended within 0.03 Å of the higher symmetry of space group P-31m.", "Through its 6 I, Cd shares faces with 2 Zr. Through its 6 I, Zr shares faces with 2 Cd.", "The strongest bonds, judged by their lengths, form chains, and the shortest contact between those is I–I at 4.18 Å.", "The formation energy is relative to hcp Cd, ω-Zr (lower in r²SCAN+rVV10 than its usual form) and solid I₂.", "No moments survive from a start with parallel spins.", "The band gap is direct, at a point near k = (0.33, 0.33, 0.02). Here k is in the reciprocal axes of the conventional cell."]}, "run_times": {"relaxation_and_ground_state": ["The learned potential PET-MAD, first guess at the structure, which DFT may not use (8 atoms): 9 s on 4 vCPUs (Intel Xeon).", "Our DFT code, r²SCAN+rVV10 single point, 2 runs (8 atoms): 10 s (3×3×3 k-mesh) and 16 s (36 k-points, spin-polarised) on 4 vCPUs (Intel Xeon).", "Our DFT code, r²SCAN+rVV10 relaxation, 2 runs (8 atoms): 13 s (120 k-points, 4 steps) and 16 s (36 k-points, 8 steps) on 16 vCPUs (Intel Xeon).", "Our DFT code, r²SCAN+rVV10 relaxation (8 atoms, 32 k-points, 2 steps): 8 s on 4 vCPUs (Intel Xeon).", "Our DFT code, r²SCAN+rVV10 single point with band energies (8 atoms, 32 k-points, bands at 78 k-points): 10 s on 16 vCPUs (Intel Xeon).", "Our DFT code, r²SCAN+rVV10 single point with band energies (8 atoms, 32 k-points, bands at 27 k-points): 23 s on 4 vCPUs (Intel Xeon).", "Our DFT code, r²SCAN+rVV10+SOC single point with band energies, 2 runs (8 atoms, 3×3×3 k-mesh): 11 s (bands at 11 k-points) and 14 s (with a search for the band edges over many further k-points) on 16 vCPUs (Intel Xeon).", "Together these used 21 vCPU-minutes."]}}